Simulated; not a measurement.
{"formula": "Sr2NF", "space_group": "Fd-3m", "property": "point defect", "of": {"defect": "S on N's site"}, "method": {"name": "r²SCAN supercell at one k-point, searched from several starting structures in PBEsol, relaxed in VASP, given its energies by single points in our DFT code, corrected for its size, and set against HSE06's band edges", "program": "VASP 6.6.1 for the supercells' structures, with our DFT code for their energies, our DFT code for the band edges and the permittivity, and pydefect 0.10.1 for the correction", "known_error": "Twenty donors' levels were 0.15 eV from measured ones on average, but the seven deeper than 0.1 eV were 0.4 off and the worst 1.4; formation energies were 0.5 eV off for Schottky and Frenkel pairs, nearly all in halides, and a like calculation of neutral oxygen vacancies was 0.8 eV off. All those tests but the oxygen vacancies' had VASP's energies for the supercells, and not our DFT code's. The cells weren't relaxed again in our DFT code, which would usually change the energies only slightly."}, "notes": ["Charges from +1 to −1 were calculated, in a supercell of 64 atoms whose images lie 10.6 Å apart. There, at one mean-value k-point, away from Γ, VASP relaxed seven defect structures with PBEsol, and then, with r²SCAN, the best at each charge that the defect held. A relaxation stops, often at its first step in the second functional, once it is predicted to gain under 4 meV more in the first or 8 meV in the second, and that gain is counted. One that runs out of steps may have up to 50 meV left. The size correction (after Kumagai and Oba) uses a static permittivity of 21.", "The remaining notes are on the crystal's structure and ground state.", "The gap in r²SCAN is typically 20 to 30% too narrow, by our tests."], "caution": "Some of these results are doubtful; see the notes after them.", "structure": {"origin_choice": 2, "cell": {"a": 10.644}, "sites": [["Sr", "32e", 0.2411, 0.2411, 0.2411], ["N", "16c", 0, 0, 0], ["F", "16d", 0.5, 0.5, 0.5]], "relaxed_in": "r²SCAN", "starting_structure": "a calculated one from the Open Quantum Materials Database"}, "values": {"host_band_gap_eV": 2.45, "stable_charges": [1, 0], "further_charges_may_be_stable": true, "transition_levels": [{"charges": "+1/0", "above_valence_band_eV": 2.44, "below_conduction_band_eV": 0.01, "kind": "shallow donor"}], "formation_energy_with_fermi_level_at_valence_band_top_eV": {"+1": -0.6, "0": 1.83}, "formation_energy_with_fermi_level_in_mid_gap_eV": 0.62, "growth_for_these_energies": {"favours_the_defect": "most", "chemical_potentials_from_elements_at_0_K_eV": {"S": -4.67, "N": -1.53}, "in_equilibrium_with": ["solid SrF₂ from the Materials Project", "solid Sr₂N from the Materials Project", "solid SrS from the Materials Project"]}}, "ground_state": {"method": "r²SCAN", "program": "our DFT code", "energy_above_hull_meV_per_atom": 0, "magnetic_order": "none"}, "notes_on_the_results": {"notes": ["Aligned by the mean electrostatic potential, HSE06's valence-band top lies 0.51 eV below r²SCAN's, and its conduction-band bottom 0.18 eV above r²SCAN's, whose gap is 1.76 eV with the supercell's settings. Unless it is said below, a deep level stays put while those edges move, so its depth changes by that edge's shift.", "The formation energies and levels are from single points in our DFT code with r²SCAN, at the same k-point, on the structures that VASP relaxed: the perfect cell's and the defect's at a charge of +1. The elements' energies are our DFT code's too, as the chemical potentials are. The structures, the spins, the orbitals that decide which states count and the band masses are VASP's. So are r²SCAN's own gap and band edges above.", "The level (+1/0) is shallow: no deeper state of its electron was found by a search that began in PBEsol, and a hydrogen-like model with a calculated band mass of 0.41 free-electron masses binds it by roughly 0.013 eV.", "At a charge of +1, it has 6 Sr at 2.81 Å, where N had 6 Sr at 2.57 Å.", "At a charge of −1 the extra electrons spread widely from each of the search's usual starting structures that settled in PBEsol, whose conduction band lies too low. So three distorted starting structures were relaxed again at a k-point where that band lies 0.83 eV higher. None gave a settled structure with those electrons localised in the gap. A DX centre isn't ruled out.", "F₂ and N₂ are taken as no richer than at 1000 K and 1 bar, and all else is at 0 K. With the Fermi level less than 0.60 eV above the valence-band top its energy is below zero, so it would form until it had pushed the Fermi level back.", "Only the nearest neighbours are listed, so longer bonds may be left out. HSE06 often makes so wide a gap too narrow, by a few tenths of an eV or, in the widest, by over 2 eV, so levels may lie further from one edge or both than is given, and one just inside the true gap may be missed. The edges' error also passes into the formation energies of charged states, and of those with a shallow or localised carrier.", "Another form of this crystal is 2 meV per atom lower, so this one may be unstable to a distortion that this supercell can't hold."]}, "run_times": {"this_property": ["Our DFT code, r²SCAN single point, 3 runs: from 6 s (16 atoms, 3×3×3 k-mesh) to 59 s (64 atoms, 1 k-point) on 4 vCPUs, summing to 85 s.", "Our DFT code, HSE06 single point with band energies (16 atoms, 3×3×3 k-mesh, bands at 2 k-points): 37 s on 16 vCPUs (AMD EPYC).", "Our DFT code, r²SCAN single point with band energies (16 atoms, 4×4×4 k-mesh, bands at 4 k-points): 9 s on 4 vCPUs (AMD EPYC).", "Our DFT code, r²SCAN DFPT Γ-point phonons, permittivity and Born charges with their ground state (16 atoms, 4×4×4 k-mesh, further k-points of its own for the field's response): 23 s on 16 vCPUs (AMD EPYC).", "pydefect, finite-size charge corrections, 6 runs: 2 to 3 s each on 4 vCPUs, summing to 16 s.", "Its runs, timed or not, include those on the perfect crystal, and any on an element, but not those behind its hull of competing phases."]}}